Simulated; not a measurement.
{"formula": "Y4ON3", "space_group": "Pm-3m", "property": "surface energy and work function", "of": {"face": "(2 1 0)", "terminations": ["Y2N2, with Y2ON at 1.09 Å beneath it as cut", "Y2ON, with Y2N2 at 1.09 Å beneath it as cut"]}, "method": {"name": "r²SCAN on a slab", "program": "dft", "known_error": "In our r²SCAN tests, work functions were 0.2 eV too low on average and up to 0.7 (37 faces of 16 crystals), and five elements' mean surface energies within 21% of measurement; compounds' are untested."}, "notes": ["The surface stress is rough: in our test on one face of a metal, it went from 0.8 to 1.9 N/m with the mesh and the thickness.", "The cut breaks 17.0 Y–N (2.43 Å) and 5.7 Y–O (2.43 Å) bonds per nm², for the two new faces together.", "The slab's two sides differ, so its energy and stress are their means, and any pair of numbers is in the order of the terminations.", "The slab is bare and stoichiometric. A learned potential (PET-OMat) chose its cut and starting positions, from which r²SCAN relaxed it, with its middle held. A reconstruction may have been missed, and no other thickness was tried."], "caution": "Some of these results are doubtful; see the notes after them.", "structure": {"cell": {"a": 4.864}, "sites": [["Y", "1a", 0, 0, 0], ["Y", "3c", 0, 0.5, 0.5], ["O", "1b", 0.5, 0.5, 0.5], ["N", "3d", 0.5, 0, 0]], "relaxed_in": "r²SCAN", "starting_structure": "a calculated one from the Open Quantum Materials Database", "slab": {"atoms": 40, "thickness_A": 10.9, "surface_cell": {"a": 4.86, "b": 10.88, "gamma": 90.0}}}, "values": {"mean_surface_energy_J_per_m2": 1.77, "work_function_eV": [1.87, 2.33], "mean_tensile_surface_stress_averaged_over_directions_N_per_m": 1.2, "outer_atoms_move_out_from_slab_middle_A": [{"Y": -0.06, "N": -0.13}, {"Y": -0.04, "O": -0.18, "N": -0.15}]}, "ground_state": {"method": "r²SCAN", "program": "dft", "energy_above_hull_meV_per_atom": 14, "magnetic_order": "none"}, "notes_on_the_results": {"notes": ["Those differ slightly, which adds to the error of any difference between the runs, and can by itself fail a check.", "Another cut of this face gives 1.87 J/m², as the mean of its two sides."]}, "run_times": {"this_property": ["The learned potential PET-OMat, first guess at the structure, which DFT may not use (8 atoms): 10 s on 4 vCPUs (Intel Xeon).", "The learned potential PET-OMat, screening and relaxations of candidate slabs, 3 runs (at most 112 atoms): from 25 s (1 face) to 99 s (7 faces) on 16 vCPUs (AMD EPYC), summing to 2.8 min.", "r²SCAN relaxation in a fixed cell, 2 runs (cell with vacuum): 82 s (24 atoms, 64 k-points, 6 steps) and 8.2 min (40 atoms, 32 k-points, 7 steps) on 16 vCPUs.", "r²SCAN single point, 2 runs (cell with vacuum): 23 s (24 atoms, 144 k-points) and 67 s (40 atoms, 60 k-points) on 16 vCPUs (AMD EPYC).", "r²SCAN single point, 3 runs (8 atoms): from 14 s (2,016 k-points) to 65 s (1,824 k-points) on 4 vCPUs, summing to 2.4 min.", "r²SCAN single point, 2 runs (cell with vacuum): 16 s (24 atoms, 96 k-points) and 47 s (40 atoms, 60 k-points) on 16 vCPUs (AMD EPYC).", "r²SCAN relaxation in a fixed cell, 2 runs (cell with vacuum): 22 s (24 atoms, 48 k-points, 6 steps) and 1.8 min (40 atoms, 32 k-points, 7 steps) on 16 vCPUs.", "Together these used 4.7 vCPU-hours.", "These runs were for 4 cuts of its faces together."]}}